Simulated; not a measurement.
{"formula": "Ni2AuGa2", "space_group": "P4/mbm", "property": "Mössbauer parameters", "of": {"nucleus": "197Au"}, "method": {"name": "r²SCAN", "program": "dft", "known_error": "Those of linear gold(I) were 11 to 38% too small, and those of square-planar gold(III) up to 1.9 mm/s off, most of all where the measured one is near zero."}, "notes": ["Spin–orbit coupling is left out, which can move the gradients at and beside Au. In our tests it moved some heavy elements' by next to nothing, and Bi's in Bi₂Se₃ by over half."], "values": {"sites": {"Au": {"isomer_shift_mm_per_s": null, "quadrupole_splitting_mm_per_s": -0.36, "Vzz_1e21_V_per_m2": -3.43, "asymmetry": 0, "Vzz_axis": "along c (towards a neighbouring Au)"}}}, "structure": {"cell": {"a": 6.912, "c": 2.793}, "sites": [["Ni", "4g", 0.1466, 0.6466, 0], ["Au", "2b", 0, 0, 0.5], ["Ga", "4h", 0.3545, 0.8545, 0.5]], "relaxed_in": "r²SCAN", "starting_structure": "a calculated one from the Alexandria database"}, "ground_state": {"method": "r²SCAN", "program": "dft", "energy_above_hull_meV_per_atom": 69, "magnetic_order": "none"}, "notes_on_the_results": {"notes": ["The parameters are for atoms at rest. Velocities are for the γ ray of 77.3 keV. The splitting has the sign of eQVzz, for the ground level's tabulated quadrupole moment Q of +547 mb (Stone, IAEA, INDC(NDS)-0833, 2021).", "At Au the isomer shift comes out as +0.19 mm/s.", "At Au, a coarser mesh of k-points changes the quadrupole splitting by 0.02 mm/s.", "By Löwdin's projections in the DFT code, Au's d orbitals hold 9.64 electrons, and dxy + dx²−y² − (dxz + dyz)/2 − dz² is −0.09, with z along the axis of Vzz. These counts move charge from anions to cations, so they compare only between sites with like neighbours, and to about 0.03 electron. A positive imbalance makes Vzz more positive, but uneven p orbitals, which aren't counted, often outweigh it.", "The isomer shift is against a source in Pt, from the density at the nucleus by a straight line that is fitted to the measured shifts of 12 sites. It misses those by nearly a fifth of their range, so the shift isn't given as a value."]}, "run_times": {"this_property": ["r²SCAN single point with electric field gradients (10 atoms, 2,940 k-points): 52 s on 4 vCPUs (Intel Xeon).", "r²SCAN single point with electric field gradients on a coarser k-mesh as a check (10 atoms, 1,372 k-points): 70 s on 4 vCPUs (Intel Xeon).", "r²SCAN single point (10 atoms, 600 k-points): 45 s on 4 vCPUs (Intel Xeon).", "Together these used 11 vCPU-minutes."]}}